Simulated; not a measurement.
{"formula": "InZrTaO6", "space_group": "P-31c", "property": "effective masses", "method": {"name": "r²SCAN without spin–orbit coupling or phonons, as the bare bands' conductivity masses, averaged over each edge's carriers at 300 K", "program": "The DFT code and BoltzTraP2 26.3.1", "known_error": "In our tests against HSE06 with spin–orbit coupling, r²SCAN's mean masses were 8% off for the electrons of 12 semiconductors and 13% off for the holes of nine, which were mostly too light."}, "notes": ["A carrier's mass is the harmonic mean over directions.", "The distance to the next band is the least at one k-point, among the states within 0.1 eV of the edge.", "Coordinates of k are in the reciprocal axes of the conventional cell.", "The remaining notes are on the crystal's structure and ground state.", "In a wide-gap oxide of Ti, V, Nb, Ta, Mo or W, the gap in r²SCAN is typically 0 to 15% below the measured edge of absorption, by our tests."], "values": {"electron_mass_mₑ": 0.83, "electron_masses_by_direction_mₑ": {"in the ab plane": 0.76, "along c": 1.0}, "electron_density_of_states_mass_mₑ": 1.3, "effective_density_of_conduction_states_at_300_K_per_cm3": 3.7e+19, "conduction_bottom_at": "near k = (0.66, −0.33, 0.46)", "distance_to_the_next_conduction_band_eV": 0.68, "hole_mass_mₑ": 2.5, "hole_masses_by_direction_mₑ": {"in the ab plane": 7.5, "along c": 1.1}, "hole_density_of_states_mass_mₑ": 6.1, "effective_density_of_valence_states_at_300_K_per_cm3": 3.8e+20, "valence_top_at": "Γ", "distance_to_the_next_valence_band_eV": 0.0}, "structure": {"cell": {"a": 5.332, "c": 9.08}, "sites": [["In", "2b", 0, 0, 0], ["Zr", "2c", "1/3", "2/3", 0.25], ["Ta", "2d", "2/3", "1/3", 0.25], ["O", "12i", 0.0154, 0.3545, 0.6329]], "relaxed_in": "r²SCAN", "starting_structure": "a calculated one from the Alexandria database"}, "ground_state": {"method": "r²SCAN", "program": "dft", "energy_above_hull_meV_per_atom": 106, "magnetic_order": "none"}, "run_times": {"this_property": ["r²SCAN single point with band energies, 2 runs (18 atoms, 48 k-points): 6 s (bands at 1 k-point) and 13 s (bands at 40 k-points) on 4 vCPUs (AMD EPYC).", "r²SCAN single point with band energies, 4 runs (18 atoms, 48 k-points): from 15 s to 20 s (both of those: bands at 320 k-points) on 16 vCPUs (AMD EPYC), summing to 69 s.", "BoltzTraP2, band interpolation and Boltzmann transport (18 atoms, 7 bands, 510 irreducible k-points): 10 s on 4 vCPUs (AMD EPYC).", "Together these used 20 vCPU-minutes."]}}